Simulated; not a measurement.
{"material": "Fm-3m TiN(100) on Fm-3m TiC(100)", "family": "joints between two conductors", "design": {"substrate": "TiC", "film": "TiN", "fit": 1}, "method": "One abrupt interface between two stoichiometric slabs in vacuum, at 0 K, with the film strained to the substrate. Indices are on the axes of each space group's standard setting. Each crystal was relaxed beforehand in r²SCAN+rVV10 in VASP. The learned potential PET-MAD ranked its faces and endings, and with D3 chose the arrangement, and but for magnetic metals and some other magnets set the film's thinning and inner displacements and each slab's far face, which DFT holds as they are. r²SCAN+rVV10 in our DFT code (PAW, 480 eV, dipole correction) relaxed up to 6 Å on each side of the interface, and the same atoms of each slab alone, for up to three pairs of endings. The values are those of the pair with the highest work of separation less the cost of its two cuts, which is the potential's less what the bare slabs gain in DFT.", "check_against_measurements": {"summary": "The works were compared with published values for 30 pairs. The 6 pairs of solid elements, whose values rest on estimated surface energies, were 0.27 J/m² off (root mean square), but the 24 of a metal on a carbide, nitride or boride, mostly measured as liquid drops and then raised by 28% (the median by which the solid metals' calculated surface energies exceed their liquids' measured surface tensions), were 1.3 J/m² too high on average, and their differences hardly beat predicting none (1.15 against 1.26 J/m²). The work functions of 41 faces, nearly all of elements, were 0.31 eV off, and 0.11 eV too low on average. Works between other compounds, and the distance, are unchecked. About a fifth of the library was added after this comparison: most of its magnets, ordered alloys and semimetals, every crystal of over 24 atoms, and those with Pr, Nd or a noble gas.", "properties": {"work of separation": {"bar": "missed, with an error in a change of 1.18 J/m², against a bar of 0.45 and 1.44 for predicting no change", "least_change_taken_as_resolved": "1.45 J/m²"}, "contact potential": {"bar": "missed, with an error in a change of 0.41 eV, against a bar of 0.30 and 0.82 for predicting no change", "least_change_taken_as_resolved": "0.45 eV"}}}, "warnings": ["Nothing tests how far the two crystals would react in time, or whether this interface could be grown. Other faces, endings or oxygen contents can give very different values."], "substrate": {"formula": "TiC", "space_group": "Fm-3m", "lattice_lengths_A": [4.326, 4.326, 4.326], "face": "(100)", "cells_in_the_ending": 1, "outer_planes_before_relaxing": "TiC, TiC at 2.2 Å", "on_the_relaxed_bare_face": "each element's outermost atom lies at a depth of 0.0 Å for C and 0.1 Å for Ti", "bare_work_function_eV": 4.52}, "film": {"formula": "TiN", "space_group": "Fm-3m", "lattice_lengths_A": [4.233, 4.233, 4.233], "face": "(100)", "cells_in_the_ending": 1, "outer_planes_before_relaxing": "TiN, TiN at 2.1 Å", "on_the_relaxed_bare_face": "each element's outermost atom lies at a depth of 0.0 Å for N and 0.2 Å for Ti", "note": "The lattice lengths are the unstrained crystal's, and the bare levels the strained film's.", "bare_work_function_eV": 2.92}, "fit": "1 cell of TiN(100) on 1 of TiC(100), with [01-1] along [011], in 9.4 Å² and 24 atoms; the film is strained by +2.2% and +2.2% in the plane and −0.7% along its normal", "values": {"work_of_separation_J_per_m2": 4.15, "shortest_distance_across_A": 2.09, "contact_potential_eV": -1.6}, "standard_errors": {}, "definitions": {"work_of_separation_J_per_m2": "The energy to part the interface into two relaxed slabs, with the film still strained.", "shortest_distance_across_A": "The shortest distance between an atom of the substrate and one of the film.", "contact_potential_eV": "The film's work function less the substrate's, on the bare faces that join."}, "search": ["the learned potential PET-MAD, with D3's dispersion, relaxed 32 placings, and has a work of separation of 4.52 J/m² for this one", "TiC ends, before relaxing and in one cell of its face, in TiC, TiC at 2.2 Å", "TiN ends, before relaxing and in one cell of its face, in TiN, TiN at 2.1 Å"], "other_endings": [], "bonding": "shortest distance across 2.09 Å (Ti–C, the film's atom first); contacts within 1.17 times their covalent radii and 0.7 Å of both atoms' shortest: Ti–C 10.7 per nm² at 2.09 Å, N–Ti 10.7 per nm² at 2.16 Å", "structure": {"cell_A": [[3.059, 0.0, 0.0], [0.0, 3.059, 0.0], [0.0, 0.0, 38.4]], "symbols": "Ti C Ti C Ti C Ti C Ti C Ti C Ti N Ti N Ti N Ti N Ti N Ti N", "substrate_atoms": 12, "positions_from_the_learned_potential_A": [[1.53, 1.53, 7.58], [3.06, 0.0, 7.48], [3.06, 0.0, 9.67], [1.53, 1.53, 9.65], [1.53, 1.53, 11.81], [3.06, 3.06, 11.8], [0.0, 0.0, 13.97], [1.53, 1.53, 13.97], [1.53, 1.53, 16.13], [3.06, 3.06, 16.13], [3.06, 3.06, 18.27], [1.53, 1.53, 18.3], [0.0, 3.06, 30.76], [1.53, 1.53, 30.92], [1.53, 1.53, 28.78], [0.0, 3.06, 28.8], [3.06, 3.06, 26.72], [1.53, 1.53, 26.69], [1.53, 1.53, 24.61], [0.0, 3.06, 24.61], [0.0, 3.06, 22.53], [1.53, 1.53, 22.51], [1.53, 1.53, 20.37], [0.0, 3.06, 20.43]], "relaxed_positions_A": [[1.53, 1.53, 7.58], [3.06, 0.0, 7.48], [3.06, 0.0, 9.67], [1.53, 1.53, 9.65], [1.53, 1.53, 11.81], [3.06, 3.06, 11.8], [-0.0, 0.0, 13.97], [1.53, 1.53, 13.98], [1.53, 1.53, 16.11], [3.06, 3.06, 16.14], [3.06, 3.06, 18.27], [1.53, 1.53, 18.31], [0.0, 3.06, 30.75], [1.53, 1.53, 30.91], [1.53, 1.53, 28.77], [0.0, 3.06, 28.79], [3.06, 3.06, 26.7], [1.53, 1.53, 26.68], [1.53, 1.53, 24.6], [-0.0, 3.06, 24.61], [-0.0, 3.06, 22.53], [1.53, 1.53, 22.51], [1.53, 1.53, 20.4], [-0.0, 3.06, 20.42]], "largest_force_eV_per_A": 0.064}, "run_times": ["structure search with the learned potential PET-MAD and D3 (24 atoms): 68 s on 16 vCPUs (AMD EPYC).", "r²SCAN+rVV10 relaxation of a slab in our DFT code, 3 runs (12 to 24 atoms): 24 to 36 s each on 16 vCPUs (AMD EPYC, Intel Xeon).", "r²SCAN+rVV10 single point of a slab in our DFT code, 3 runs (12 to 24 atoms): 8 to 17 s each on 16 vCPUs (AMD EPYC)."]}